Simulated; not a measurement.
{"material": "amorphous Fe₈₀B₁₂Si₈", "nominal_atomic_percent": {"B": 12.0, "Fe": 80.0, "Si": 8.0}, "how_its_cells_were_made": "The learned potential PET-OMat-S 1.0 cooled 4 melts of about 100 atoms (starting temperature 2600 to 2900 K) at 70 to 80 K/ps, with its pressure corrected to DFT's, to 45% of their starting temperature, and then to 300 K in a few ps. VASP, in r²SCAN at one k-point, with collinear spin from a ferromagnetic start, then relaxed each glass's atoms and volume at 0 K. So fast a quench leaves more disorder than a real glass has, and the composition may really crystallise or unmix.", "cell": "Number 4 of 4. One cell's values scatter about the glass's.", "atoms_in_the_cell": {"B": 12, "Fe": 80, "Si": 8}, "structure": {"method": "A learned potential's quench, relaxed in r²SCAN by VASP.", "cubic_cell_side_angstrom": 10.348, "positions_angstrom": {"B": [[9.47, 2.14, 5.67], [6.68, 9.75, 3.8], [8.7, 1.44, 0.7], [10.25, 5.16, 10.25], [4.35, 1.53, 3.25], [3.77, 9.39, 1.47], [3.28, 4.53, 9.3], [1.46, 7.85, 8.53], [1.01, 2.38, 2.26], [4.49, 4.23, 6.25], [6.25, 7.04, 2.41], [2.48, 6.57, 1.1]], "Fe": [[8.86, 0.24, 4.39], [2.0, 8.57, 2.23], [0.04, 9.16, 0.64], [8.93, 4.79, 1.95], [1.69, 5.95, 9.56], [8.95, 0.29, 9.36], [5.77, 0.59, 5.31], [2.37, 8.19, 10.26], [7.17, 2.98, 0.88], [3.93, 0.93, 6.87], [0.42, 0.5, 6.28], [5.61, 7.82, 8.12], [2.04, 8.86, 6.48], [7.31, 5.9, 3.74], [4.11, 6.37, 9.9], [2.86, 3.2, 2.91], [1.27, 3.6, 8.98], [9.87, 8.53, 5.52], [8.3, 10.02, 1.91], [8.74, 8.73, 7.67], [1.09, 4.06, 1.12], [7.64, 6.56, 8.07], [0.56, 1.57, 0.21], [9.73, 6.31, 3.78], [5.09, 5.31, 7.92], [9.67, 5.02, 8.25], [9.26, 3.29, 10.09], [6.48, 1.25, 2.94], [2.35, 5.07, 7.26], [6.18, 5.16, 1.44], [4.93, 9.1, 10.11], [2.99, 1.23, 4.78], [2.5, 0.83, 2.39], [4.93, 2.92, 4.66], [1.4, 6.5, 5.18], [0.19, 0.43, 2.36], [0.71, 4.26, 3.47], [6.26, 10.19, 8.02], [8.71, 6.13, 5.94], [8.91, 3.98, 4.48], [4.65, 1.23, 9.19], [7.89, 8.15, 3.84], [0.6, 9.68, 8.54], [8.38, 5.85, 10.29], [3.23, 7.22, 7.81], [6.55, 4.55, 5.63], [2.41, 5.89, 3.05], [4.5, 8.94, 6.13], [7.4, 2.08, 8.83], [0.42, 6.55, 1.47], [6.29, 7.0, 0.08], [4.0, 6.29, 5.74], [2.72, 4.08, 5.09], [0.33, 6.93, 7.23], [6.75, 0.58, 0.2], [4.67, 0.9, 1.26], [5.88, 2.62, 7.09], [3.61, 3.12, 7.87], [4.25, 7.35, 1.92], [2.55, 0.12, 0.08], [8.2, 0.81, 6.82], [0.25, 4.38, 6.09], [9.1, 2.42, 2.51], [10.11, 8.52, 3.04], [4.86, 5.34, 3.55], [1.42, 9.77, 4.31], [4.36, 9.81, 3.43], [2.05, 1.19, 8.4], [9.99, 7.35, 9.52], [2.96, 2.56, 0.2], [3.56, 4.79, 1.18], [10.0, 2.13, 7.97], [0.72, 1.99, 4.32], [7.15, 9.05, 5.91], [5.11, 3.56, 9.89], [7.41, 2.23, 4.99], [5.02, 3.1, 2.03], [6.13, 9.05, 1.84], [7.75, 8.69, 9.92], [5.5, 7.88, 4.13]], "Si": [[1.69, 2.55, 6.56], [7.08, 4.44, 9.07], [8.37, 7.42, 1.66], [8.3, 3.48, 6.9], [6.96, 3.67, 3.2], [3.49, 9.5, 8.35], [6.33, 6.83, 6.04], [3.12, 7.94, 4.28]]}}, "density": {"method": "The volume that VASP's r²SCAN gave after the learned potential's quench.", "known_error": "Against 31 measured amorphous metals it was 3% high on average, and its root-mean-square error in a change was 9%.", "g_per_cm3": 7.23}}